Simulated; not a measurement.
{"formula": "LaMn2SiN", "space_group": "Cmcm", "property": "lattice thermal conductivity", "of": {"temperature_K": 300}, "method": {"name": "the phonons' Boltzmann equation with three-phonon, four-phonon and isotope scattering but none by electrons or spins, and wave-like tunnelling between branches, on forces from r²SCAN", "program": "The DFT code, phono3py 4.13 and FourPhonon 1.3, with our own scripts for the force constants", "known_error": "In our test of r²SCAN near 300 K on 44 crystals that are bonded in three dimensions, it lay typically 13% above single crystals' measured values and 50% above polycrystals', and one in ten was off by a factor of 2. None of those was a metal or a magnet, or held hydrogen."}, "notes": ["The conductivity is a mean over directions, for the perfect lattice as it is at 0 K, whether or not that survives to this temperature.", "The force constants were fitted to the forces in 128 randomly displaced supercells, without the long-range forces of Born charges, which need a gap.", "The forces are those of the antiferromagnetic state that was calculated, at 0 K. Heat that the spins carry is left out, and so is their scattering of phonons. That scattering would lower the lattice's part, above all where the spins are disordered.", "In r²SCAN the crystal has no gap, or one of under 0.1 eV. Heat that electrons carry, which is most of a good metal's, is left out, and so is their scattering of phonons. In our test, InAs, InSb and black phosphorus, whose calculated gaps are under 0.1 eV, came within 13% of their measured conductivities. Cu, TiC and θ-TaN came within 15% of the lattice's part in published calculations that have that scattering, but W was 4 times as high. Al was about 2 to 3.5 times as high as published even without it. TiN, HfN, TaC and NbC, which were checked for their high values, were 4 to 9 times as high as published lattice parts.", "The strongest bonds set the cubic forces' share, which says little of a loosely held atom.", "The carriers' medians are weighted by the heat that each mode carries, and that of the free path needn't be the product of the other two. These medians follow whichever modes still carry the heat, so more scattering can raise them.", "Branches are counted from the lowest at each wavevector.", "The phonons' mesh has 910 wavevectors, and a listed mode's share of the heat is that of all its equivalent wavevectors together. The modes nearest Γ also stand for the longer waves that the mesh misses, so their shares, and those of the lowest frequencies, depend on the mesh.", "Tunnelling between branches is in the conductivity, and is left out of the shares of the heat and of the medians.", "The grains' walls are taken to scatter every phonon. The values by axis within one grain include tunnelling.", "The crystal is taken as perfectly ordered, and any mixing of its elements on one kind of site, as in a solid solution, would usually lower the conductivity, and greatly if their masses differ widely.", "The heat capacity and the diffusivity too are the vibrations' alone.", "The supercells' electrons are smeared by 0.2 eV, which weakens any anomaly that comes from the Fermi surface.", "Wavevectors q are in the reciprocal axes of the conventional cell.", "The remaining notes are on the crystal's structure and ground state.", "r²SCAN can choose the wrong magnetic order, or give one to a crystal that really has none."], "caution": "The crystal's structure or ground state is in some doubt; see the notes after the results.", "values": {"conductivity_W_per_m_K": 10, "conductivity_by_axis_W_per_m_K": {"a": 11, "b": 9.6, "c": 11}, "isotopically_pure_conductivity_W_per_m_K": 10, "conductivity_in_100_nm_grains_W_per_m_K": 5.9, "conductivity_by_axis_within_one_100_nm_grain_W_per_m_K": {"a": 6.6, "b": 4.6, "c": 6.4}, "frequency_below_which_heat_is_carried_in_100_nm_grains_cm-1": {"50%": 88, "90%": 201}, "percent_of_heat_by_the_lowest_three_branches_in_100_nm_grains": 63, "lattice_thermal_diffusivity_mm2_per_s": 4.6, "isochoric_heat_capacity_MJ_per_m3_K": 2.26, "heat_carriers": {"median_free_path_nm": 70, "median_speed_km_per_s": 3.0, "median_lifetime_ps": 21, "percent_of_heat_capacity_that_carries_half_the_heat": 0.96}, "frequency_below_which_heat_is_carried_cm-1": {"50%": 65, "90%": 156}, "percent_of_heat_by_frequency_cm-1": {"0 to 25": 7, "25 to 50": 31, "50 to 75": 21, "75 to 100": 16, "100 to 125": 8, "125 to 150": 5, "150 to 175": 4, "175 to 200": 2, "200 to 225": 1, "over 225": 5}, "percent_of_heat_by_branch": {"1": 27, "2": 23, "3": 28, "4": 3, "5": 2, "6": 1, "7 to 30": 16}, "modes_that_carry_the_most_heat": [{"branch": 3, "at": "q = (0, 1/5, 0)", "equivalent_wavevectors": 2, "frequency_cm-1": 33, "speed_km_per_s": 5.5, "lifetime_ps": 150, "percent_of_heat": 4.1}, {"branch": 3, "at": "q = (0, 0, 1/7)", "equivalent_wavevectors": 2, "frequency_cm-1": 36, "speed_km_per_s": 5.3, "lifetime_ps": 91, "percent_of_heat": 2.8}, {"branch": 3, "at": "q = (1/13, 0, 0)", "equivalent_wavevectors": 2, "frequency_cm-1": 36, "speed_km_per_s": 5.3, "lifetime_ps": 78, "percent_of_heat": 2.4}, {"branch": 1, "at": "q = (1/13, 1/5, 1/7)", "equivalent_wavevectors": 8, "frequency_cm-1": 34, "speed_km_per_s": 3.0, "lifetime_ps": 78, "percent_of_heat": 2.3}, {"branch": 1, "at": "q = (1/13, 0, 1/7)", "equivalent_wavevectors": 4, "frequency_cm-1": 28, "speed_km_per_s": 2.9, "lifetime_ps": 140, "percent_of_heat": 2.1}, {"branch": 2, "at": "q = (0, 1/5, 0)", "equivalent_wavevectors": 2, "frequency_cm-1": 21, "speed_km_per_s": 3.5, "lifetime_ps": 180, "percent_of_heat": 2.0}, {"branch": 3, "at": "q = (0, 1/5, 1/7)", "equivalent_wavevectors": 4, "frequency_cm-1": 48, "speed_km_per_s": 5.2, "lifetime_ps": 42, "percent_of_heat": 2.0}, {"branch": 1, "at": "q = (0, 1/5, 1/7)", "equivalent_wavevectors": 4, "frequency_cm-1": 31, "speed_km_per_s": 3.5, "lifetime_ps": 93, "percent_of_heat": 1.9}], "heat_capacity_weighted_anharmonic_linewidth_percent_of_frequency": 0.83, "cubic_forces_at_classical_thermal_displacements_percent_of_harmonic": 16, "four_phonon_percent_of_heat_carrying_phonons_scattering": 3, "tunnelling_percent_of_conductivity": 1}, "structure": {"cell": {"a": 3.879, "b": 11.38, "c": 7.267}, "sites": [["La", "4c", 0, 0.4565, 0.25], ["Mn", "8f", 0, 0.1646, 0.0574], ["Si", "4c", 0, 0.731, 0.25], ["N", "4a", 0, 0, 0]], "relaxed_in": "r²SCAN", "starting_structure": "a calculated one, made by putting other elements into a structure from the Materials Project or the Crystallography Open Database and relaxing it with the learned potential PET-OMat"}, "ground_state": {"method": "r²SCAN", "program": "dft", "energy_above_hull_meV_per_atom": 0, "magnetic_order": "antiferromagnetic"}, "notes_on_the_results": {"notes": ["The conductivity would be 3% higher without four-phonon scattering, and 1% lower in the relaxation-time approximation.", "Our own correction for the longest sound waves, which phono3py's mesh samples poorly, gives 13% of the conductivity.", "By the fitted force constants, the lowest optical mode at Γ is 94 cm⁻¹, moving the atoms mostly along a, with 98% of its kinetic energy on La; and the lowest mode of the waves that double the cell, at q = (0, 0, 1/2), is 72 cm⁻¹, moving the atoms mostly along a, with 72% of its kinetic energy on La and 21% on Mn. A mode can be low because its atoms are heavy, so these shares needn't show which atom is held most loosely.", "A separate calculation of its harmonic spectrum, by frozen waves, found no imaginary mode at its own wavevectors.", "The remaining notes are on the crystal's structure and ground state.", "Calculated moments can open a gap as narrow as this crystal's in one that is really a metal, as r²SCAN's do in TaSe₂, though a real gap may also be wider."]}, "run_times": {"this_property": ["Drawing of randomly displaced supercells: 1 s on 4 vCPUs (AMD EPYC).", "r²SCAN single point, 132 runs (spin-polarised): from 23 s (30 atoms, 36 k-points) to 2.3 min (50 atoms, 60 k-points) on 16 vCPUs, summing to 2.1 h.", "phono3py and FourPhonon, phonon Boltzmann transport with three-phonon scattering and randomly sampled four-phonon processes, after a fit of force constants to given forces (10 atoms, 910 three-phonon q-points): 3.6 min on 16 vCPUs (Intel Xeon).", "Together these used 35 vCPU-hours."]}}